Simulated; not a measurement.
{"formula": "Sc2Si2O7", "space_group": "C2/m", "property": "point defect", "of": {"defect": "P on Si's site"}, "method": {"name": "r²SCAN supercell at one k-point, searched from several starting structures in PBEsol, corrected for its size, and set against HSE06's band edges", "program": "VASP 6.6.1, with our DFT code for the band edges and the permittivity, and pydefect 0.10.1 for the correction", "known_error": "Twenty donors' levels were 0.15 eV from measured ones on average, but the seven deeper than 0.1 eV were 0.4 off and the worst 1.4; formation energies were 0.5 eV off for Schottky and Frenkel pairs, nearly all in halides, and a like calculation of neutral oxygen vacancies was 0.8 eV off."}, "notes": ["Charges from +1 to −1 were calculated, in a supercell of 88 atoms whose images lie 10.2 Å apart. There, at one mean-value k-point, away from Γ, VASP relaxed ten defect structures with PBEsol, and then, with r²SCAN, the best at each charge that the defect held. A relaxation stops, often at its first step in the second functional, once it is predicted to gain under 4 meV more in the first or 8 meV in the second, and that gain is counted. One that runs out of steps may have up to 50 meV left. The size correction (after Kumagai and Oba) uses a static permittivity of 8.6 to 11.3 by axis.", "The remaining notes are on the crystal's structure and ground state.", "The gap in r²SCAN is typically 20 to 30% too narrow, by our tests."], "caution": "Some of these results are doubtful; see the notes after them.", "values": {"host_band_gap_eV": 6.39, "stable_charges": [1, 0, -1], "transition_levels": [{"charges": "+1/0", "above_valence_band_eV": 5.43, "below_conduction_band_eV": 0.96, "kind": "electron localised at the defect"}, {"charges": "0/-1", "above_valence_band_eV": null, "below_conduction_band_eV": null}], "formation_energy_with_fermi_level_at_valence_band_top_eV": {"+1": -3.54, "0": 1.89, "-1": 7.38}, "formation_energy_with_fermi_level_in_mid_gap_eV": -0.34, "growth_for_these_energies": {"favours_the_defect": "most", "chemical_potentials_from_elements_at_0_K_eV": {"P": 0.0, "Si": -1.81}, "in_equilibrium_with": ["elemental P", "solid Sc₂O₃ from the Materials Project", "solid ScPO₄ from the Materials Project"]}, "unpaired_electrons": {"+1": 0, "0": 1, "-1": 0}, "capture_of_a_carrier": {"charge_before": 0, "captures": "hole", "zero_phonon_line_eV": 5.43, "relaxation_energy_eV": 0.98, "mean_phonon_energy_meV": 81, "huang_rhys_factor": 12.0, "classical_barrier_to_nonradiative_capture_eV": 5.06, "emission_peak_if_radiative_eV": 4.45, "emission_width_at_300_K_eV": 0.69}}, "structure": {"cell": {"a": 6.514, "b": 8.5, "c": 4.688, "beta": 102.81}, "sites": [["Sc", "4g", 0, 0.3097, 0], ["Si", "4i", 0.2239, 0, 0.408], ["O", "2c", 0, 0, 0.5], ["O", "4i", 0.3939, 0, 0.7204], ["O", "8j", 0.2359, 0.1575, 0.2131]], "relaxed_in": "r²SCAN", "starting_structure": "a measured one from the Crystallography Open Database"}, "ground_state": {"method": "r²SCAN", "program": "our DFT code", "energy_above_hull_meV_per_atom": 0, "magnetic_order": "none"}, "notes_on_the_results": {"notes": ["Aligned by the mean electrostatic potential, HSE06's valence-band top lies 0.80 eV below r²SCAN's, and its conduction-band bottom 0.61 eV above r²SCAN's, whose gap is 4.98 eV with the supercell's settings. Unless it is said below, a deep level stays put while those edges move, so its depth changes by that edge's shift.", "At the level (+1/0) the electron is localised on a single Sc (one with 6 O neighbours). Its energy is taken from the orbital that it fills, in the distorted cell with that orbital empty, since r²SCAN would spread it out, and moves with the conduction-band bottom from r²SCAN to HSE06. The level (0/−1) isn't settled, since if the localised electron comes out too deep, it comes out too near the conduction band. The crossing (+1/−1) doesn't depend on that, and lies 5.46 eV above the valence-band top.", "At a charge of +1, it has 4 O at 1.54 Å, where Si had 4 O at 1.63 Å. At a charge of −1, it has 3 O at 1.64 to 1.67 Å, where Si had 4 O at 1.63 Å (of which 1 O is now 2.14 Å away), and lies 0.4 Å off the site, and one O atom has moved 1.2 Å off its site. At a charge of 0 the defect has the localised electron. 80% of its orbital is on one Sc, with 12% on another Sc nearby. The first Sc's 6 bonds to O, of 2.05 to 2.21 Å, lengthen by between 0.03 and 0.13 Å.", "At a charge of 0 the defect can capture a hole from the valence-band top, which frees 5.43 eV. The atoms then move, by 1.7 amu^½ Å in mass-weighted distance, and give 0.98 eV to phonons, so the emission peaks at 4.45 eV. Of that relaxation, 0.35 eV is the correction for the cell's size, mostly for the ions' polarisation beyond it. The motion and its forces are only those within the cell. By the forces that set off that motion, the phonons' mean energy is 81 meV, and so the Huang–Rhys factor is 12. That makes the band 0.66 eV wide at half its height in the cold, and 0.69 eV at 300 K. The two states' parabolas cross 5.1 eV up, which is the classical barrier to capture without light. Any error in HSE06's gap passes into these energies. Stiff modes rule the phonons' mean energy, so the Huang–Rhys factor is a lower bound. The hole is taken from its band's edge, though by this method it first traps itself in this crystal, by 0.85 eV, which would lower the zero-phonon line by as much. In our tests in GaN, this method's emission peaks were 0.15 to 0.9 eV too low.", "By this method an electron also traps itself in the perfect crystal, by 0.48 eV, so no more than the rest of its depth binds it to the defect.", "These numbers aren't settled, and are only for information. Counted from the valence-band top, the runs put the level (0/−1) at 5.49 eV.", "O₂ is taken as no richer than at 1000 K and 1 bar, and all else is at 0 K. With the Fermi level less than 3.54 eV above the valence-band top its energy is below zero, so it would form until it had pushed the Fermi level back.", "The charge 0 is stable by only 0.03 eV, which is within this method's error, so it may not be stable at all. Only the nearest neighbours are listed, so longer bonds may be left out. HSE06 often makes so wide a gap too narrow, by a few tenths of an eV or, in the widest, by over 2 eV, so levels may lie further from one edge or both than is given, and one just inside the true gap may be missed. The edges' error also passes into the formation energies of charged states, and of those with a shallow or localised carrier."]}, "run_times": {"this_property": ["Our DFT code, r²SCAN single point (11 atoms, 80 k-points): 6 s on 4 vCPUs (AMD EPYC).", "Our DFT code, HSE06 single point with band energies (11 atoms, 48 k-points, bands at 2 k-points): 16 s on 16 vCPUs (AMD EPYC).", "Our DFT code, r²SCAN single point with band energies (11 atoms, 144 k-points, bands at 4 k-points): 8 s on 4 vCPUs (AMD EPYC).", "Our DFT code, r²SCAN DFPT Γ-point phonons, permittivity and Born charges with their ground state (11 atoms, 80 k-points, further k-points of its own for the field's response): 67 s on 16 vCPUs (Intel Xeon).", "pydefect, finite-size charge corrections, 15 runs: 2 to 4 s each on 4 vCPUs (AMD EPYC), summing to 40 s.", "Its runs, timed or not, include those on the perfect crystal, and any on an element, but not those behind its hull of competing phases."]}}